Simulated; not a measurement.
{"formula": "Y4RhAl3", "space_group": "Pmm2", "property": "electric field gradients and quadrupole couplings", "method": {"name": "r²SCAN", "program": "dft", "known_error": "In our tests on 74 crystals, none a known magnet or with a U, 83 quadrupole couplings lay typically 10% from the measured ones, but small ones can be far off, and in four salts with nearly degenerate d orbitals Fe's Mössbauer splittings were mostly 1.6 to 3 times too large."}, "notes": ["The gradients are for atoms at rest. Vzz is the tensor's principal value of largest size. A coupling is the size of eQVzz/h, for the isotope's tabulated quadrupole moment Q (Stone, IAEA, INDC(NDS)-0833, 2021). A site's number counts its element's sites in the structure's order.", "The gradients are those of the magnetic state, whose order, uneven filling of the orbitals or slight distortion can give a site a gradient or an asymmetry that the structure's symmetry forbids. Where it makes a site's atoms differ, the largest is given. An NQR line leaves out the hyperfine field of that order, which would split it."], "caution": "Some of these results are doubtful; see the notes after them.", "values": {"sites": {"Y1": {"Vzz_1e21_V_per_m2": -2.47, "asymmetry": 1.0}, "Y2": {"Vzz_1e21_V_per_m2": 1.99, "asymmetry": 0.62}, "Y3": {"Vzz_1e21_V_per_m2": -3.64, "asymmetry": 0.16}, "Y4": {"Vzz_1e21_V_per_m2": 1.57, "asymmetry": 0.43}, "Rh": {"Vzz_1e21_V_per_m2": -7.22, "asymmetry": 0.94}, "Al1": {"Vzz_1e21_V_per_m2": 2.32, "asymmetry": 0.47, "Vzz_axis": "along a", "isotope": "27Al", "quadrupole_coupling_size_MHz": 8.21, "highest_NQR_line_MHz": 2.37}, "Al2": {"Vzz_1e21_V_per_m2": 1.79, "asymmetry": 0.0, "Vzz_axis": "along a", "isotope": "27Al", "quadrupole_coupling_size_MHz": 6.33, "highest_NQR_line_MHz": 1.9}, "Al3": {"Vzz_1e21_V_per_m2": 1.97, "asymmetry": 0.46, "Vzz_axis": "along a", "isotope": "27Al", "quadrupole_coupling_size_MHz": 6.97, "highest_NQR_line_MHz": 2.02}}}, "structure": {"cell": {"a": 3.901, "b": 4.398, "c": 11.195}, "sites": [["Y", "1a", 0, 0, 0], ["Y", "1b", 0, 0.5, 0.3178], ["Y", "1c", 0.5, 0, 0.5316], ["Y", "1d", 0.5, 0.5, 0.8035], ["Rh", "1a", 0, 0, 0.7269], ["Al", "1b", 0, 0.5, 0.598], ["Al", "1c", 0.5, 0, 0.2301], ["Al", "1d", 0.5, 0.5, 0.0928]], "relaxed_in": "r²SCAN", "starting_structure": "a calculated one from the Alexandria database"}, "ground_state": {"method": "r²SCAN", "program": "dft", "energy_above_hull_meV_per_atom": 57, "magnetic_order": "ferromagnetic", "kind_of_order_is_decided_in_this_method": false}, "notes_on_the_results": {"notes": ["By Löwdin's projections, Al1's p orbital along the axis of Vzz holds 0.77 electrons, and the two across it 0.88 each on average; Al2's p orbital along the axis of Vzz holds 0.78 electrons, and the two across it 0.84 each on average; Al3's p orbital along the axis of Vzz holds 0.78 electrons, and the two across it 0.85 each on average. These counts move charge from anions to cations, so they compare only between sites with like neighbours, and to about 0.03 electron. In our tests an imbalance of under 0.2 electron followed the gradient poorly.", "At Y1, Y2, Y3, Y4 and Rh, a coarser mesh of k-points may change the gradient by up to a quarter, or by 0.04 × 10²¹ V/m² where it is small.", "Where the asymmetry is near 1, Vzz's sign and axis say little.", "The remaining notes are on the crystal's structure and ground state.", "The magnetic order is undecided, since a rougher run with opposed spins, which are slight within the atomic spheres, ended near or below parallel spins and wasn't followed up. DFT often gives a metal weak moments that the real one lacks, so this one's may not be real."]}, "run_times": {"this_property": ["r²SCAN single point with electric field gradients, 2 runs (8 atoms, spin-polarised): 64 s (968 k-points) and 2.0 min (1,950 k-points) on 16 vCPUs (AMD EPYC).", "r²SCAN single point (8 atoms, 432 k-points, spin-polarised): 45 s on 16 vCPUs (AMD EPYC).", "Together these used 61 vCPU-minutes."]}}